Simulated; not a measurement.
{"formula": "La3Zn4In4", "space_group": "Immm", "property": "plasma frequency and Fermi velocity", "method": {"name": "r²SCAN", "program": "The DFT code and BoltzTraP2 26.3.1", "known_error": "In our tests on 28 metals, its plasma frequencies missed the measured ones by 13% in the median and were mostly too high, most of all in the magnets Fe and FeSn, at 1.7 and 2.6 times the measured."}, "notes": ["BoltzTraP2 interpolated the bands from 2392 irreducible k-points. The sums over the Fermi surface are at 300 K, without spin–orbit coupling. The plasma frequency is Drude's, unscreened. All electrons are taken to have one mean free path λ, which isn't calculated. Correlations that make electrons heavier are left out.", "These are the figures of the magnetic order that is given, and can change much with that order."], "caution": "The crystal's structure or ground state is in some doubt; see the notes after the results.", "structure": {"cell": {"a": 4.651, "b": 7.45, "c": 15.437}, "sites": [["La", "2a", 0, 0, 0], ["La", "4j", 0.5, 0, 0.3727], ["Zn", "4h", 0, 0.1694, 0.5], ["Zn", "4i", 0, 0, 0.2192], ["In", "8l", 0, 0.307, 0.3389]], "relaxed_in": "r²SCAN", "starting_structure": "a calculated one from the Alexandria database"}, "values": {"plasma_frequency_eV": 2.67, "rms_fermi_velocity_1e5_m_per_s": 3.73, "resistivity_times_mean_free_path_1e-16_ohm_m2": 28.1, "lowest_plasma_frequency_eV": 2.53, "highest_plasma_frequency_eV": 2.75, "resistivity_times_mean_free_path_along_best_axis_1e-16_ohm_m2": 26.5, "resistivity_times_mean_free_path_along_worst_axis_1e-16_ohm_m2": 31.4, "spin_polarisation_of_current_percent": 2}, "ground_state": {"method": "r²SCAN", "program": "dft", "energy_above_hull_meV_per_atom": 100, "magnetic_order": "ferromagnetic", "kind_of_order_is_decided_in_this_method": false}, "notes_on_the_results": {"notes": ["The plasma frequency is 2.75 eV along a, 2.74 along b and 2.53 along c, with a root mean square of 2.67.", "The resistivity times λ is 26.5 × 10⁻¹⁶ Ω m² along b, 26.9 along a and 31.4 along c, with a harmonic mean of 28.1.", "The mean plasma frequency is 1.91 eV for the majority spin and 1.87 eV for the minority spin, which add in squares. In these sums the two spins have 0.20 and 0.28 states per eV and atom, with root-mean-square velocities of 4.16 and 3.40 × 10⁵ m/s. With one relaxation time, the current's spin polarisation is 2%, in favour of the majority spin.", "The remaining notes are on the crystal's structure and ground state.", "The magnetic order is undecided, since the lowest states are too close to rank with confidence. DFT often gives a metal weak moments that the real one lacks, so this one's may not be real."]}, "run_times": {"this_property": ["r²SCAN single point with band energies, 10 runs (11 atoms, 432 k-points, spin-polarised): from 30 s (bands at 65 k-points) to 3.3 min (bands at 1,196 k-points) on 16 vCPUs, summing to 17 min.", "BoltzTraP2, band interpolation and Boltzmann transport, 5 runs (11 atoms): from 5 s (13 bands, 65 irreducible k-points) to 42 s (12 bands, 2,392 irreducible k-points) on 4 vCPUs (AMD EPYC), summing to 69 s.", "Together these used 4.6 vCPU-hours."]}}